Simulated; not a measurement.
{"formula": "ZrPd2Pt8", "space_group": "C2/m", "property": "plasma frequency and Fermi velocity", "method": {"name": "r²SCAN", "program": "The DFT code and BoltzTraP2 26.3.1", "known_error": "In our tests on 28 metals, its plasma frequencies missed the measured ones by 13% in the median and were mostly too high, most of all in the magnets Fe and FeSn, at 1.7 and 2.6 times the measured."}, "notes": ["BoltzTraP2 interpolated the bands from 7192 irreducible k-points. The sums over the Fermi surface are at 300 K, without spin–orbit coupling. The plasma frequency is Drude's, unscreened. All electrons are taken to have one mean free path λ, which isn't calculated. Correlations that make electrons heavier are left out."], "values": {"plasma_frequency_eV": 3.19, "rms_fermi_velocity_1e5_m_per_s": 2.23, "resistivity_times_mean_free_path_1e-16_ohm_m2": 12.9, "lowest_plasma_frequency_eV": 3.08, "highest_plasma_frequency_eV": 3.3, "resistivity_times_mean_free_path_along_best_axis_1e-16_ohm_m2": 12.2, "resistivity_times_mean_free_path_along_worst_axis_1e-16_ohm_m2": 14.0}, "structure": {"cell": {"a": 14.361, "b": 3.934, "c": 6.31, "beta": 105.3}, "sites": [["Zr", "2a", 0, 0, 0], ["Pd", "4i", 0.276, 0, 0.3683], ["Pt", "4i", 0.0908, 0, 0.4439], ["Pt", "4i", 0.1823, 0, 0.9134], ["Pt", "4i", 0.365, 0, 0.8212], ["Pt", "4i", 0.4533, 0, 0.2757]], "relaxed_in": "r²SCAN", "starting_structure": "a calculated one from the Alexandria database"}, "ground_state": {"method": "r²SCAN", "program": "dft", "energy_above_hull_meV_per_atom": 18, "magnetic_order": "none"}, "notes_on_the_results": {"notes": ["The plasma frequency is 3.30 eV at 3° from a, 3.19 along b and 3.08 at 3° from the normal to the ab plane, with a root mean square of 3.19. On their own k-mesh, these sums have 1.22 states per eV and atom at the Fermi level.", "The resistivity times λ is 12.2 × 10⁻¹⁶ Ω m² at 24° from [10−1], 12.5 along b and 14.0 at 20° from [101], with a harmonic mean of 12.9."]}, "run_times": {"this_property": ["r²SCAN single point with band energies, 18 runs (11 atoms, 280 k-points): from 13 s (bands at 128 k-points) to 1.9 min (bands at 320 k-points) on 16 vCPUs (AMD EPYC), summing to 11 min.", "BoltzTraP2, band interpolation and Boltzmann transport, 4 runs (11 atoms, 9 bands): from 4 s (128 irreducible k-points) to 42 s (2,691 irreducible k-points) on 4 vCPUs (AMD EPYC), summing to 57 s.", "BoltzTraP2, band interpolation and Boltzmann transport (11 atoms, 9 bands, 7,192 irreducible k-points): 2.9 min on 32 vCPUs (AMD EPYC).", "Together these used 4.5 vCPU-hours."]}}